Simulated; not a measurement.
{"formula": "AlVO4", "space_group": "P-1", "property": "point defect", "of": {"defect": "F on O's site", "site": ["O", "2i", 0.2529, 0.7972, 0.5326]}, "method": {"name": "r²SCAN supercell at one k-point, searched from several starting structures in PBEsol, corrected for its size, and set against HSE06's band edges", "program": "VASP 6.6.1, with our DFT code for the band edges and the permittivity, and pydefect 0.10.1 for the correction", "known_error": "Twenty donors' levels were 0.15 eV from measured ones on average, but the seven deeper than 0.1 eV were 0.4 off and the worst 1.4; formation energies were 0.5 eV off for Schottky and Frenkel pairs, nearly all in halides, and a like calculation of neutral oxygen vacancies was 0.8 eV off."}, "notes": ["Only the nearest neighbours are listed, so longer bonds may be left out. In such a compound of V, HSE06's gap may be too wide as well as too narrow, and the levels' depths err with it. The edges' error also passes into the formation energies of charged states, and of those with a shallow or localised carrier.", "The remaining notes are on the crystal's structure and ground state.", "In our tests on thirteen oxides of pentavalent V, the gap in r²SCAN was from 13% narrower than the measured one to 30% wider, and more often wider."], "caution": "Some of these results are doubtful; see the notes after them.", "structure": {"cell": {"a": 6.523, "b": 7.744, "c": 9.12, "alpha": 96.21, "beta": 107.21, "gamma": 101.43}, "sites": [["Al", "2i", 0.0372, 0.1926, 0.4924], ["Al", "2i", 0.2509, 0.8003, 0.0918], ["Al", "2i", 0.4609, 0.383, 0.7101], ["V", "2i", 0.0029, 0.4963, 0.7552], ["V", "2i", 0.196, 0.1002, 0.8438], ["V", "2i", 0.4831, 0.1997, 0.3751], ["O", "2i", 0.0426, 0.2007, 0.9255], ["O", "2i", 0.0492, 0.0233, 0.6427], ["O", "2i", 0.0492, 0.349, 0.3522], ["O", "2i", 0.1553, 0.3684, 0.6741], ["O", "2i", 0.1594, 0.5976, 0.9319], ["O", "2i", 0.2486, 0.6353, 0.2365], ["O", "2i", 0.2529, 0.7972, 0.5326], ["O", "2i", 0.2577, 0.935, 0.9342], ["O", "2i", 0.3546, 0.2267, 0.5239], ["O", "2i", 0.3582, 0.0093, 0.246], ["O", "2i", 0.4562, 0.2427, 0.8612], ["O", "2i", 0.4778, 0.3818, 0.2852]], "relaxed_in": "r²SCAN", "starting_structure": "a calculated one from the Materials Project"}, "values": {"host_band_gap_eV": 4.72, "stable_charges": [1, 0], "further_charges_may_be_stable": true, "transition_levels": [{"charges": "+1/0", "above_valence_band_eV": 2.81, "below_conduction_band_eV": 1.9}], "formation_energy_with_fermi_level_at_valence_band_top_eV": {"+1": -1.9, "0": 0.92}, "formation_energy_with_fermi_level_in_mid_gap_eV": 0.46, "growth_for_these_energies": {"favours_the_defect": "most", "chemical_potentials_from_elements_at_0_K_eV": {"F": -3.39, "O": -1.97}, "in_equilibrium_with": ["solid Al₂O₃ from the Materials Project", "solid AlF₃ from the Materials Project", "solid V₆O₁₁F from the Materials Project"]}, "unpaired_electrons": {"+1": 0, "0": 1}, "capture_of_a_carrier": {"charge_before": 0, "captures": "hole", "zero_phonon_line_eV": 2.81, "relaxation_energy_eV": 1.05, "mean_phonon_energy_meV": 84, "huang_rhys_factor": 12.4, "classical_barrier_to_nonradiative_capture_eV": 0.75, "emission_peak_if_radiative_eV": 1.77, "emission_width_at_300_K_eV": 0.73}}, "ground_state": {"method": "r²SCAN", "program": "our DFT code", "energy_above_hull_meV_per_atom": 0, "magnetic_order": "none"}, "notes_on_the_results": {"notes": ["Charges from +1 to −1 were calculated, in a supercell of 108 atoms whose images lie 10.7 Å apart. There, at one mean-value k-point, away from Γ, VASP relaxed eleven defect structures with PBEsol, and then, with r²SCAN, the best at each charge that the defect held. A relaxation stops, often at its first step in the second functional, once it is predicted to gain under 4 meV more in the first or 8 meV in the second, and that gain is counted. One that runs out of steps may have up to 50 meV left. The size correction (after Kumagai and Oba) uses a static permittivity of 7.8 to 9.4 by axis. Of three sites it is on the one that is lowest at a charge of +1, by 0.09 and 0.43 eV in PBEsol. Its other charges were started only there, and on another site its levels may differ. Of the twelve sites that O has, only three were calculated.", "Aligned by the mean electrostatic potential, HSE06's valence-band top lies 0.73 eV below r²SCAN's, and its conduction-band bottom 0.53 eV above r²SCAN's, whose gap is 3.45 eV with the supercell's settings. Unless it is said below, a deep level stays put while those edges move, so its depth changes by that edge's shift.", "At a charge of +1, it has 1 V at 1.81 Å and 1 Al at 1.94 Å, where O had 1 V at 1.67 Å and 1 Al at 1.86 Å. At a charge of 0, with one unpaired electron and 87% of the atoms' spin on one V, it has 1 Al at 1.86 Å and 1 V at 1.91 Å, where O had 1 V at 1.67 Å and 1 Al at 1.86 Å.", "At a charge of 0 the defect can capture a hole from the valence-band top, which frees 2.81 eV. The atoms then move, by 1.7 amu^½ Å in mass-weighted distance, and give 1.05 eV to phonons, so the emission peaks at 1.77 eV. Of that relaxation, 0.28 eV is the correction for the cell's size, mostly for the ions' polarisation beyond it. The motion and its forces are only those within the cell. By the forces that set off that motion, the phonons' mean energy is 84 meV, and so the Huang–Rhys factor is 12. That makes the band 0.70 eV wide at half its height in the cold, and 0.73 eV at 300 K. The two states' parabolas cross 0.75 eV up, which is the classical barrier to capture without light. Any error in HSE06's gap passes into these energies. Stiff modes rule the phonons' mean energy, so the Huang–Rhys factor is a lower bound. The hole is taken from its band's edge, though by this method it first traps itself in this crystal, by 0.53 eV, which would lower the zero-phonon line by as much. In our tests in GaN, this method's emission peaks were 0.15 to 0.9 eV too low.", "At a charge of −1 the extra electrons spread widely from each of the search's usual starting structures that settled in PBEsol, whose conduction band lies too low. A DX centre isn't ruled out.", "With the Fermi level at the valence-band top, the formation energy is 6.80 eV at a charge of −1. By these runs that charge is never stable, and in a larger cell the defect may not keep it.", "F₂ and O₂ are taken as no richer than at 1000 K and 1 bar, and all else is at 0 K. With the Fermi level less than 1.90 eV above the valence-band top its energy is below zero, so it would form until it had pushed the Fermi level back."]}, "run_times": {"this_property": ["Our DFT code, r²SCAN single point (36 atoms, 24 k-points): 8 s on 16 vCPUs (AMD EPYC).", "Our DFT code, HSE06 single point with band energies (36 atoms, 12 k-points, bands at 4 k-points): 3.2 min on 16 vCPUs (AMD EPYC).", "Our DFT code, r²SCAN single point with band energies (36 atoms, 60 k-points, bands at 4 k-points): 13 s on 16 vCPUs (AMD EPYC).", "Our DFT code, r²SCAN DFPT Γ-point phonons, permittivity and Born charges with their ground state (36 atoms, 24 k-points, further k-points of its own for the field's response): 1.7 min on 16 vCPUs (AMD EPYC).", "pydefect, finite-size charge corrections, 13 runs: 2 s each on 4 vCPUs, summing to 26 s.", "Its runs, timed or not, include those on the perfect crystal, and any on an element, but not those behind its hull of competing phases."]}}